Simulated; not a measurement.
{"formula": "Mg2Pd3Au", "space_group": "Cmmm", "property": "relaxed structure and formation energy", "method": {"name": "r²SCAN", "program": "dft", "known_error": "On alloys and other crystals with few anions or none in our tests, it missed measured formation enthalpies by 0.05 eV per atom and volumes by 1.5% on average. Its competing phases and elements may have used one too. Put on one zero, their energies agreed within 0.13 meV per atom in nine of ten, but about one magnetic run in fifty ended in another state."}, "notes": ["A learned potential took the relaxation's first steps, and DFT finished it. No distortion of lower symmetry was looked for, except any that an order of spins or orbitals brings, so the crystal may be unstable against one.", "The values with spin–orbit coupling rest on a further run, with no atom moved. All the others leave it out.", "The hull is built from a list of measured and predicted phases of these elements, in the same method. Most of those were relaxed by a learned potential and then loosely by DFT, which in a few left the potential's cell as it was.", "In our tests the cohesive energies of 22 transition metals missed by 0.4 eV per atom on average, and a compound carries its elements' errors in proportion.", "The states at the Fermi level are averaged over about 0.1 eV.", "A label such as Pd1 counts that element's sites, in the structure's order.", "The formation energy is relative to hcp Mg, fcc Pd (ferromagnetic in r²SCAN, unlike the real metal; the moments lower that metal by about 10 meV per Pd atom) and fcc Au.", "Our list of phases has no other structure of this formula, so none was compared."], "values": {"formation_energy_eV_per_atom": -0.61, "energy_above_hull_meV_per_atom": 0, "cohesive_energy_eV_per_atom": 3.8, "band_gap_eV": 0.0, "states_at_fermi_level_per_eV_per_atom": 0.24, "unenhanced_sommerfeld_coefficient_mJ_per_K2_per_mol_of_atoms": 0.58, "density_g_per_cm3": 9.9, "volume_Å3_per_atom": 15.8, "magnetic_order": "none", "formation_energy_with_spin_orbit_eV_per_atom": -0.611, "band_gap_with_spin_orbit_eV": 0.0, "states_at_fermi_level_with_spin_orbit_per_eV_per_atom": 0.25, "dimensions_of_bonding": 3, "is_polar": false, "nearest_neighbours_Å": {"Mg–Pd": 2.71, "Pd–Au": 2.77}, "neighbours": {"Mg": "8 Pd (2 at 2.71, 4 at 2.77 and 2 at 2.79 Å), 2 Au at 2.87 Å and 2 Mg at 3.06 Å [cuboctahedron]", "Pd1": "4 Mg at 2.71 Å, 4 Au at 2.77 Å and 4 Pd at 2.97 Å [cuboctahedron]", "Pd2": "6 Mg (4 at 2.77 and 2 at 2.79 Å), 2 Au at 2.81 Å and 4 Pd (2 at 2.85 and 2 at 2.97 Å) [cuboctahedron]", "Au": "8 Pd (4 at 2.77 and 4 at 2.81 Å) and 4 Mg at 2.87 Å [cuboctahedron]"}, "shortest_distances_of_other_pairs_Å": {"Au–Au": 3.68}, "lowest_mixture_of_other_formulas": [{"formula": "Mg2Pd3", "space_group": "C2/m", "share_of_atoms": 0.556, "formation_energy_eV_per_atom": -0.652, "structure_is_by_analogy": true}, {"formula": "Mg2Pd3Au3", "space_group": "Pmmm", "share_of_atoms": 0.444, "formation_energy_eV_per_atom": -0.554, "structure_is_from": "OQMD"}], "energy_above_that_mixture_meV_per_atom": -2}, "structure": {"cell": {"a": 4.14, "b": 12.428, "c": 3.684}, "sites": [["Mg", "4i", 0, 0.3404, 0], ["Pd", "2c", 0.5, 0, 0.5], ["Pd", "4j", 0, 0.1713, 0.5], ["Au", "2a", 0, 0, 0]], "relaxed_in": "r²SCAN", "before_relaxation": {"source": "a calculated one from the Alexandria database", "space_group": "Cmmm", "cell": {"a": 4.182, "b": 12.527, "c": 3.724}, "sites": [["Mg", "4i", 0, 0.3407, 0], ["Pd", "2c", 0.5, 0, 0.5], ["Pd", "4j", 0, 0.1716, 0.5], ["Au", "2a", 0, 0, 0]]}}, "notes_on_the_results": {"notes": ["The relaxed crystal is itself among the listed phases, one from Alexandria.", "No lower state came from starting with parallel spins."]}, "run_times": {"relaxation_and_ground_state": ["The learned potential PET-MAD, first guess at the structure, which DFT may not use (6 atoms): 11 s on 4 vCPUs (AMD EPYC).", "r²SCAN single point, 5 runs (6 atoms): from 9 s (336 k-points, spin-polarised, light settings) to 16 s (864 k-points) on 4 vCPUs (AMD EPYC), summing to 59 s.", "r²SCAN relaxation (6 atoms, 378 k-points, 6 steps): 19 s on 4 vCPUs (AMD EPYC).", "r²SCAN relaxation (6 atoms, 864 k-points, 6 steps): 13 s on 16 vCPUs (AMD EPYC).", "r²SCAN single point with band energies (6 atoms, 448 k-points, bands at 358 k-points): 13 s on 16 vCPUs (AMD EPYC).", "r²SCAN single point with density of states (6 atoms, 192 k-points, 1,536-point k-mesh for the density of states): 16 s on 4 vCPUs (AMD EPYC).", "r²SCAN+SOC single point with density of states (6 atoms, 192 k-points, 1,536-point k-mesh for the density of states): 21 s on 16 vCPUs (AMD EPYC).", "Together these used 20 vCPU-minutes."]}}